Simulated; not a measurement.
{"formula": "Ni2RhPtSi2", "space_group": "P4mm", "property": "Bader charges", "method": {"name": "r²SCAN, with Bader's analysis of the density", "program": "our DFT code", "known_error": "In our tests on over 100 crystals, our DFT code's and VASP's mean charges of an element differed by 0.01 e in the median, and by about 0.3 e at most, in perchlorates, where our DFT code's match a calculation with all the electrons."}, "notes": ["Sites are numbered by element in the order of the structure's list, and are given only where an element's atoms differ by 0.05 e or more.", "A Bader charge is not an oxidation state: in a salt it's usually smaller, and in an alloy it also counts how the atoms share the space.", "Our own script averages the atoms' charges, and gives any maximum of the density on a bond between two like atoms of a non-metal or metalloid to those atoms.", "Electrons between the atoms, as in an electride, count as an atom's unless the density has a maximum there.", "The values leave out spin–orbit coupling."], "structure": {"cell": {"a": 3.499, "c": 6.042}, "sites": [["Ni", "2c", 0.5, 0, 0], ["Rh", "1a", 0, 0, 0.3617], ["Pt", "1b", 0.5, 0.5, 0.6391], ["Si", "1a", 0, 0, 0.7497], ["Si", "1b", 0.5, 0.5, 0.2473]], "relaxed_in": "r²SCAN", "starting_structure": "a calculated one from the Open Quantum Materials Database"}, "values": {"mean_charges_e": {"Ni": -0.23, "Rh": -0.42, "Pt": -0.87, "Si": 0.88}, "charges_of_unlike_sites_e": {"Si1": 0.92, "Si2": 0.84}, "mean_basin_volumes_Å3": {"Ni": 10.6, "Rh": 15.8, "Pt": 18.2, "Si": 9.4}}, "ground_state": {"method": "r²SCAN", "program": "our DFT code", "energy_above_hull_meV_per_atom": 0, "magnetic_order": "none"}, "run_times": {"this_property": ["Our DFT code, r²SCAN single point with Bader charges (6 atoms, 1,152 k-points): 32 s on 4 vCPUs (AMD EPYC)."]}}